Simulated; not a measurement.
{"molecule": "CuCp(N2)", "what": "The cross section and rate for the ionisation of (cyclopentadienyl)(dinitrogen)copper by electrons, with its polarisability, in the gas", "formula": "C5H5CuN2", "ligands": {"Cp": "cyclopentadienyl", "N2": "dinitrogen"}, "about": "Each species is calculated as one molecule in vacuum, in its lowest form found. Molecules are chosen to fill series, and some have never been made.", "series": ["The ions of MCp(N2), in the gas", "The ions of Cu(N2)X, in the gas", "The ions of CuCpL (L neutral), in the gas"], "method": {"structure": "The lowest form found of the neutral, a singlet, from starts that the learned potential OrbMol-v2 proposed. It was relaxed in ωB97X-D3(BJ), in PySCF.", "cross_section": "The binary-encounter-Bethe (BEB) model of Kim and Rudd (Phys. Rev. A 50, 3954), a formula with no fitted constant, on the binding and kinetic energies of Hartree–Fock orbitals from PySCF 2.15.1. Those are in def2-TZVP. The level with the largest share (96%) of the orbital that ωB97X-D3(BJ)'s ion lacks is moved to ωB97M-V's vertical ionisation energy, as is any that lies above that, and the others keep Hartree–Fock's energies, which are often too deep. The rates depend strongly on those levels, so they're rougher than the peak. It's the total over all the ions that a collision gives, but leaves out excitation followed by autoionisation. Orbitals of like energies are listed together. Atoms beyond Ne have that basis uncontracted, and SBKJC core potentials, after Huo and Kim (Chem. Phys. Lett. 319, 576). Ionisation from those cores is left out.", "on_G₀W₀'s_levels": "The same sum, on ωB97X-D3(BJ)'s orbitals in that basis, with their binding energies from PySCF's G₀W₀ (density-fitted, by analytic continuation), and with no level moved. Each estimates a band of the photoelectron spectrum, without spin–orbit coupling, though beyond about 20 eV a real band often breaks up into satellites. Levels that DFT puts deeper than 40 eV only keep DFT's energies, and are marked so. A level's make-up is Löwdin's, in the free atoms' orbitals.", "dipole_and_polarisability": "ωB97M-V without its VV10 term, in PySCF, with all electrons in x2c-TZVPPall and diffuse functions. The polarisability is the electronic part alone, from the dipole in small static fields."}, "checks_against_measurements": ["On 1 measured peak cross section of a transition metal's compound, BEB on Hartree–Fock's levels is off by 0.30 Å² (2.0%), but that is too few to judge. BEB on G₀W₀'s levels is off by 9.7%.", "The rates, and the cross sections away from the peak, aren't checked.", "On 23 measured first photoelectron bands of transition metals' compounds (mostly closed shells), G₀W₀ is off by a mean of 0.25 eV (2.6%) and at most 0.7 eV, which passes the limit of 5% that was set beforehand. Their deeper levels aren't checked.", "On 16 measured polarisabilities (of hydrides, halides, three metallocenes and OsO4), ωB97M-V is off by a mean of 0.31 Å³ (3.6%), which passes the limit of 6% that was set beforehand, as do its trends. It had no case like this one, so this counts as unchecked."], "vertical_ionisation_energy_eV": {"ωB97M-V": 7.73, "PBE0-D3(BJ)": 7.73, "r²SCAN-D4": 7.76, "B2GP-PLYP-D3(BJ)": 7.84, "CCSD(T)": 7.83}, "Hartree–Fock_orbitals_[binding_eV,kinetic_eV,electrons]": [[7.7, 42.9, 4, "moved to the ionisation energy"], [12.9, 230.2, 2], [13.4, 172.3, 4], [13.5, 131.8, 4], [14.0, 28.6, 2], [14.0, 158.2, 4], [14.9, 92.4, 4], [18.3, 50.0, 4], [18.6, 28.7, 2], [19.3, 61.6, 2], [19.5, 36.6, 4], [23.6, 65.6, 2], [25.5, 41.7, 4], [31.2, 38.0, 2], [41.4, 69.7, 2], [92.4, 137.3, 6], [141.1, 72.1, 2], [305.1, 435.9, 10], [428.1, 602.1, 4]], "BEB_cross_section_Å²": {"8 eV": 0.104, "10 eV": 0.927, "12 eV": 1.68, "15 eV": 2.86, "20 eV": 5.33, "30 eV": 9.74, "50 eV": 14.0, "70 eV": 15.4, "100 eV": 15.6, "200 eV": 13.4, "500 eV": 8.54, "1000 eV": 5.39}, "its_peak": {"eV": 88, "Å²": 15.6}, "BEB_rate_coefficient_for_Maxwellian_electrons_m³_per_s": {"kT = 2 eV": {"value": 9.3e-16, "with_the_methods'_highest_and_lowest_ionisation_energies": [8.6e-16, 9.3e-16]}, "kT = 3 eV": {"value": 4.9e-15, "with_the_methods'_highest_and_lowest_ionisation_energies": [4.7e-15, 4.9e-15]}, "kT = 5 eV": {"value": 2.4e-14, "with_the_methods'_highest_and_lowest_ionisation_energies": [2.3e-14, 2.4e-14]}, "kT = 10 eV": {"value": 1.1e-13, "with_the_methods'_highest_and_lowest_ionisation_energies": [1e-13, 1.1e-13]}}, "on_G₀W₀'s_levels": {"G₀W₀_levels_[binding_eV,kinetic_eV,electrons,make-up]": [[7.7, 65.1, 4, "83% C 2p"], [9.8, 236.2, 2, "86% Cu 3d"], [10.1, 253.3, 4, "96% Cu 3d"], [10.5, 195.3, 4, "72% Cu 3d, 21% C 2p"], [12.7, 40.7, 4, "77% C 2p"], [13.0, 26.5, 2, "91% C 2p"], [13.4, 52.0, 4, "63% C 2p, 25% H 1s"], [16.6, 58.9, 2, "57% N 2p, 31% N 2s"], [17.1, 29.5, 2, "54% C 2p, 29% H 1s"], [17.2, 49.3, 4, "95% N 2p"], [17.5, 37.1, 4, "48% C 2p, 25% C 2s"], [20.6, 65.4, 2, "46% N 2s, 45% N 2p"], [22.0, 42.4, 4, "55% C 2s, 29% C 2p"], [26.5, 38.5, 2, "63% C 2s, 25% C 2p"], [35.4, 70.9, 2, "68% N 2s, 28% N 2p"], [79.6, 137.2, 6, "100% Cu 3p", "DFT's"], [123.4, 72.0, 2, "99% Cu 3s", "DFT's"], [279.3, 435.5, 10, "99% C 1s", "DFT's"], [396.0, 601.3, 4, "100% N 1s", "DFT's"]], "BEB_cross_section_Å²": {"8 eV": 0.0818, "10 eV": 0.695, "12 eV": 1.5, "15 eV": 3.24, "20 eV": 6.59, "30 eV": 12.1, "50 eV": 17.0, "70 eV": 18.5, "100 eV": 18.5, "200 eV": 15.7, "500 eV": 9.95, "1000 eV": 6.27}, "its_peak": {"eV": 85, "Å²": 18.7}, "BEB_rate_coefficient_for_Maxwellian_electrons_m³_per_s": {"kT = 2 eV": 8.6e-16, "kT = 3 eV": 5.1e-15, "kT = 5 eV": 2.7e-14, "kT = 10 eV": 1.3e-13}, "agreement": "Its first level, at 7.71 eV, is within 1% of ωB97M-V's vertical ionisation energy without its spin–orbit shift. Its peak is 19% above that on Hartree–Fock's levels, and its rate at kT = 3 eV is 3% above theirs."}, "in_ωB97M-V": {"dipole_moment_D": 2.12, "mean_polarisability_Å³": 14.1}, "atoms_in_ωB97X-D3(BJ)_Å": "Cu 0.000 0.000 0.000; C -0.951 1.599 1.168; C 0.448 1.588 1.450; C 0.771 0.325 2.031; C -0.429 -0.444 2.108; C -1.493 0.343 1.574; H -1.513 2.432 0.745; H 1.142 2.411 1.281; H 1.755 0.014 2.383; H -0.521 -1.446 2.528; H -2.541 0.048 1.516; N 0.331 -0.689 -1.679; N 0.528 -1.097 -2.675", "run_times": ["ωB97X-D3(BJ) relaxations of a neutral species, with its vibrations, and its single points in four functionals and with spin–orbit coupling, and its ions at that structure, its Hartree–Fock orbitals and its dipole in small fields, in PySCF (13 atoms): 759 s on 8 vCPUs (AMD EPYC).", "ωB97X-D3(BJ) single points of a neutral and its cation, with the neutral's Hartree–Fock orbitals and G0W0 levels, in PySCF (13 atoms): 147 s on 8 vCPUs (Intel Xeon)."]}